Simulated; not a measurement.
{"material": "W5Si3", "space_group": "I4/mcm (140)", "method": "Plane-wave PAW DFT in our DFT code, on a perfect, fully ordered crystal, which may really be disordered, or stable only at another pressure or temperature. The main method, r²SCAN, relaxed it at 0 K within its space group, and searched its primitive cell for a lower electronic or magnetic state. Its Fermi surface is in r²SCAN, PBEsol, LAK (the meta-GGA of Lebeda, Aschebrock and Kümmel), HSE06 and r²SCAN with spin–orbit coupling, all from that structure and any moments, with no further search. Spin–orbit coupling is left out unless it's named. The interpolated bands were cut into sheets at a row of energies, for a thermal mean at 295 K, and Chambers's formula was summed over the electrons' semiclassical orbits on them, without magnetic breakdown. Except in any section on phonons, the scattering isn't calculated. Every state is assumed to have either the same mean free path λ or the same relaxation time, whose size then cancels from the weak-field Hall coefficient. In r²SCAN, PBEsol, LAK, HSE06 and r²SCAN with spin–orbit coupling the sheets are the program's coarser ones, since the run with the usual ones failed. The Hall tensors for assumed scattering in r²SCAN, PBEsol, LAK, HSE06 and r²SCAN with spin–orbit coupling, at 295 K, and any bands' parts of them, come instead from further runs, in which our own code summed the weak-field limit of Chambers's formula over the sheets' triangles, with no orbits. Those sheets were cut at the usual accuracy, though in r²SCAN, PBEsol, LAK, HSE06 and r²SCAN with spin–orbit coupling without the program's optional refinement.", "definitions": "The Hall tensor R is that of E = (R B) × J, and is negative for electrons. Its mean is a third of its trace. The Hall density is 1/|eR|, from that mean, and counts the carriers only for a single round pocket. ρλ is the resistivity times an equal path, and its mean is that of the mean conductivity. The Hall mobility is the size of the mean R over the mean resistivity, so in an anisotropic metal it mixes directions. It's left out where the anisotropy is extreme, or puts it above the mobility for every choice of axes. The ballistic conductance is per area of the named plane. x lies along a, y in the plane of a and b, and z at right angles to both.", "tests": "Our tests, as shares of a Hall tensor's largest component (or of 0.5e-10 m³/C, if that is more), for assumed scattering: in the main method, finer meshes and sheets moved about 4,000 metals' tensors at 0 K by a median 0.3%, about one in 100 by over 10%, and the worst by 56%. Our own sum over the triangles stands in for the orbits where the usual sheets failed, where ρλ differs over tenfold between directions, or where the tensors at 0 and 295 K lie very far apart. In PBEsol, VASP with BoltzTraP2 repeated 131 cells of up to 8 atoms within a median 2.5% for equal paths and 5% for equal times, though a tenth were over about 20% off, and the worst 73%. The finer settings moved the mean transverse magnetoresistance at 100 T nm by a median 0.3% of itself and up to 20%, where it's over 0.001%. HSE06's k-mesh is twice as coarse as the others', and neither it nor the phonons' meshes were tested.", "lab_check": "Our Hall coefficients missed their lab check, which was fixed beforehand for equal paths. In 15 nonmagnetic compounds at room temperature, two of them silicides and none an aluminide, the main method's differed from the measured ones by a median 59%, with one sign wrong, and 5 of 14 elements' signs were wrong too. For equal times the compounds' differed by 57%, with no sign wrong. With the phonons' own scattering they differed by 39%, with no sign wrong, in the 14 that gave a value. Most of the measurements are of films or were read off figures, and three doubtful ones were left out. Other studies of three of our worst misses, which we looked for only afterwards, differ from those used by up to tenfold and lie nearer to ours, so these figures may overstate our errors up to twofold.", "series": ["The Si–W system: Hall coefficients", "Crystals in I4/mcm with 2+4 Si and 2+8 X in the primitive cell: Hall coefficients"], "doubts": ["Some of these results are doubtful; see the notes after them."], "with_the_phonons'_scattering": "Its phonons weren't calculated, so its stability is unchecked too.", "Hall_coefficient_at_295_K_for_assumed_scattering_1e-10_m3_C": {"r²SCAN": {"equal_mean_free_paths": {"field along a": -4.68, "field along c": -0.527, "mean": -3.29}, "equal_relaxation_times": {"field along a": -2.7, "field along c": 1.0, "mean": -1.47}}, "PBEsol": {"equal_mean_free_paths": {"field along a": -4.39, "field along c": -0.961, "mean": -3.25}, "equal_relaxation_times": {"field along a": -2.94, "field along c": 0.453, "mean": -1.81}}, "LAK": {"equal_mean_free_paths": {"field along a": -4.64, "field along c": -0.898, "mean": -3.4}, "equal_relaxation_times": {"field along a": -2.59, "field along c": 1.39, "mean": -1.26}}, "HSE06": {"equal_mean_free_paths": {"field along a": -4.6, "field along c": -0.208, "mean": -3.14}, "equal_relaxation_times": {"field along a": -2.04, "field along c": 2.0, "mean": -0.692}}, "r²SCAN with spin–orbit coupling": {"equal_mean_free_paths": {"field along a": -4.46, "field along c": -0.431, "mean": -3.12}, "equal_relaxation_times": {"field along a": -3.05, "field along c": 1.59, "mean": -1.5}}}, "its_mean_for_equal_paths": {"sign": "All 5 methods with a value have it negative, though they share that assumption.", "range_across_methods_1e-10_m3_C": 0.28, "as_percent_of_their_mean_size": 8.6}, "from_that_mean": {"r²SCAN": {"sign": "as of electrons", "Hall_density_1e22_per_cm3": 1.89, "Hall_density_per_atom": 0.271, "Hall_mobility_for_each_nm_of_path_cm2_V_s": 2.1}, "PBEsol": {"sign": "as of electrons", "Hall_density_1e22_per_cm3": 1.92, "Hall_density_per_atom": 0.274, "Hall_mobility_for_each_nm_of_path_cm2_V_s": 2.12}, "LAK": {"sign": "as of electrons", "Hall_density_1e22_per_cm3": 1.84, "Hall_density_per_atom": 0.263, "Hall_mobility_for_each_nm_of_path_cm2_V_s": 2.14}, "HSE06": {"sign": "as of electrons", "Hall_density_1e22_per_cm3": 1.99, "Hall_density_per_atom": 0.284, "Hall_mobility_for_each_nm_of_path_cm2_V_s": 1.87}, "r²SCAN with spin–orbit coupling": {"sign": "as of electrons", "Hall_density_1e22_per_cm3": 2.0, "Hall_density_per_atom": 0.286, "Hall_mobility_for_each_nm_of_path_cm2_V_s": 1.85}}, "by_band_in_r²SCAN_for_equal_paths": {"about": "The bands near the Fermi level, upwards in energy, but for those with next to no part. Two that a screw axis sticks together on a face of the zone count as one.", "bands": [{"percent_of_the_conductivity": 9.9, "part_of_the_mean_Hall_coefficient_1e-10_m3_C": 1.05}, {"percent_of_the_conductivity": 29.2, "part_of_the_mean_Hall_coefficient_1e-10_m3_C": 1.87}, {"percent_of_the_conductivity": 40.5, "part_of_the_mean_Hall_coefficient_1e-10_m3_C": -2.45}, {"percent_of_the_conductivity": 14.2, "part_of_the_mean_Hall_coefficient_1e-10_m3_C": -2.22}, {"percent_of_the_conductivity": 6.2, "part_of_the_mean_Hall_coefficient_1e-10_m3_C": -1.54}]}, "magnetoresistance": {"about": "The rise of the resistivity in a field, in % and to no finer than 0.001, for equal paths. It depends only on the field times the path. A mean is over fields and currents along x, y and z. These values have no lab check.", "transverse_mean": {"r²SCAN": {"100 T nm": 2.1, "1000 T nm": 53.0}, "PBEsol": {"100 T nm": 2.2, "1000 T nm": 57.0}, "LAK": {"100 T nm": 1.9, "1000 T nm": 51.0}, "HSE06": {"100 T nm": 1.8, "1000 T nm": 49.0}, "r²SCAN with spin–orbit coupling": {"100 T nm": 1.5, "1000 T nm": 48.0}}, "longitudinal_mean": {"r²SCAN": {"100 T nm": 0.73, "1000 T nm": 12.0}, "PBEsol": {"100 T nm": 0.82, "1000 T nm": 13.0}, "LAK": {"100 T nm": 0.67, "1000 T nm": 11.0}, "HSE06": {"100 T nm": 0.65, "1000 T nm": 11.0}, "r²SCAN with spin–orbit coupling": {"100 T nm": 0.47, "1000 T nm": 10.0}}, "in_r²SCAN_at_100_T_nm": {"field along x": {"current along x": 0.7, "current along y": 1.4, "current along z": 2.8}, "field along y": {"current along x": 1.4, "current along y": 0.7, "current along z": 2.8}, "field along z": {"current along x": 2.0, "current along y": 2.0, "current along z": 0.81}}}, "Fermi_surface": {"r²SCAN": {"rho_lambda_1e-16_ohm_m2": {"along a": 15.0, "along c": 17.5, "mean": 15.7}, "mean_speed_1e5_m_s": 4.29, "ballistic_conductance_1e15_S_m2": {"(001)": 0.428, "(100)": 0.495, "(110)": 0.474, "(101)": 0.456, "(111)": 0.464}}, "PBEsol": {"rho_lambda_1e-16_ohm_m2": {"along a": 14.6, "along c": 17.0, "mean": 15.3}, "mean_speed_1e5_m_s": 4.03, "ballistic_conductance_1e15_S_m2": {"(001)": 0.441, "(100)": 0.507, "(110)": 0.486, "(101)": 0.468, "(111)": 0.476}}, "LAK": {"rho_lambda_1e-16_ohm_m2": {"along a": 15.1, "along c": 17.5, "mean": 15.9}, "mean_speed_1e5_m_s": 4.45, "ballistic_conductance_1e15_S_m2": {"(001)": 0.424, "(100)": 0.488, "(110)": 0.467, "(101)": 0.453, "(111)": 0.462}}, "HSE06": {"rho_lambda_1e-16_ohm_m2": {"along a": 16.0, "along c": 18.7, "mean": 16.8}, "mean_speed_1e5_m_s": 4.96, "ballistic_conductance_1e15_S_m2": {"(001)": 0.397, "(100)": 0.463, "(110)": 0.442, "(101)": 0.427, "(111)": 0.435}}, "r²SCAN with spin–orbit coupling": {"rho_lambda_1e-16_ohm_m2": {"along a": 15.9, "along c": 19.3, "mean": 16.9}, "mean_speed_1e5_m_s": 3.79, "ballistic_conductance_1e15_S_m2": {"(001)": 0.397, "(100)": 0.464, "(110)": 0.446, "(101)": 0.418, "(111)": 0.429}}}, "at_0_K": {"Hall_coefficient_1e-10_m3_C": {"r²SCAN": {"equal_mean_free_paths": {"field along a": -5.35, "field along c": -1.07, "mean": -3.93}, "equal_relaxation_times": {"field along a": -2.76, "field along c": 0.905, "mean": -1.54}}}, "largest_change_of_a_component_with_finer_meshes_and_sheets_in_r²SCAN": {"equal_mean_free_paths": {"1e-10_m3_C": 0.013, "percent_of_the_largest_component": 0.2}, "equal_relaxation_times": {"1e-10_m3_C": 0.007, "percent_of_the_largest_component": 0.2}}}, "copper_calculated_likewise": {"Hall_coefficient_at_295_K_1e-10_m3_C": {"with_the_phonons'_scattering": {"r²SCAN": -0.399, "PBEsol": -0.389, "RPBE": -0.477}, "equal_mean_free_paths": {"r²SCAN": -0.357, "PBEsol": -0.358, "LAK": -0.35, "HSE06": -0.375}, "equal_relaxation_times": {"r²SCAN": -0.452, "PBEsol": -0.453, "LAK": -0.444, "HSE06": -0.472}}, "transverse_magnetoresistance_at_100_T_nm_percent": {"r²SCAN": 0.027, "PBEsol": 0.027, "LAK": 0.027, "HSE06": 0.028}}, "structure_in_r²SCAN": {"conventional_cell": {"lengths_A": [9.6183, 9.6183, 4.9405], "angles_deg": [90.0, 90.0, 90.0]}, "primitive_vectors_A": [[-4.8092, 4.8092, 2.4702], [4.8092, -4.8092, 2.4702], [4.8092, 4.8092, -2.4702]], "fractional_sites": [["Si", 0.75, 0.75, 0.0], ["Si", 0.25, 0.25, 0.0], ["Si", 0.3322, 0.8322, 0.1643], ["Si", 0.8322, 0.6678, 0.5], ["Si", 0.1678, 0.3322, 0.5], ["Si", 0.6678, 0.1678, 0.8357], ["W", 0.7236, 0.4245, 0.1481], ["W", 0.2764, 0.5755, 0.8519], ["W", 0.75, 0.25, 0.5], ["W", 0.25, 0.75, 0.5], ["W", 0.5755, 0.7236, 0.2991], ["W", 0.4245, 0.2764, 0.7009], ["W", 0.7764, 0.9245, 0.7009], ["W", 0.9245, 0.2236, 0.1481], ["W", 0.0755, 0.7764, 0.8519], ["W", 0.2236, 0.0755, 0.2991]]}, "notes_on_the_results": {"doubts": ["In HSE06 the program warned of a possible lower state, with a gap or unpaired spins, though true metals can get that warning too. None was searched for.", "For a field along at least one axis, the Hall coefficient's sign depends on the scattering."]}, "run_times": ["r²SCAN relaxation of the crystal, with a search for lower electronic states, in our DFT code (16 atoms): 45 s on one H200.", "r²SCAN Fermi sheets at 295 K, with their orbits in a magnetic field, in our DFT code, in which at least one calculation stopped for want of memory: 233 s on 16 vCPUs (Intel Xeon).", "r²SCAN Fermi sheets at 295 K, with their orbits in a magnetic field, in our DFT code (16 atoms): 73 s on 16 vCPUs (Intel Xeon).", "r²SCAN Fermi sheets at 0 K, with their orbits in a magnetic field, in our DFT code, 2 runs (16 atoms): 36 to 140 s each on 16 vCPUs (AMD EPYC, Intel Xeon).", "PBEsol Fermi sheets at 295 K, with their orbits in a magnetic field, in our DFT code, in which at least one calculation stopped for want of memory: 261 s on 16 vCPUs (Intel Xeon).", "PBEsol Fermi sheets at 295 K, with their orbits in a magnetic field, in our DFT code (16 atoms): 55 s on 16 vCPUs (Intel Xeon).", "LAK Fermi sheets at 295 K, with their orbits in a magnetic field, in our DFT code, in which at least one calculation stopped for want of memory: 190 s on 16 vCPUs (AMD EPYC).", "LAK Fermi sheets at 295 K, with their orbits in a magnetic field, in our DFT code (16 atoms): 123 s on 16 vCPUs (Intel Xeon).", "HSE06 Fermi sheets at 295 K, with their orbits in a magnetic field, in our DFT code, in which at least one calculation stopped for want of memory: 637 s on 16 vCPUs (Intel Xeon).", "HSE06 Fermi sheets at 295 K, with their orbits in a magnetic field, in our DFT code (16 atoms): 185 s on 16 vCPUs (Intel Xeon).", "r²SCAN with spin–orbit coupling Fermi sheets at 295 K, with their orbits in a magnetic field, in our DFT code, in which at least one calculation stopped for want of memory: 335 s on 16 vCPUs (Intel Xeon).", "r²SCAN with spin–orbit coupling Fermi sheets at 295 K, with their orbits in a magnetic field, in our DFT code (16 atoms): 295 s on 16 vCPUs (Intel Xeon).", "r²SCAN Fermi sheets at 295 K, for the sum over their triangles, in our DFT code (16 atoms): 44 s on 16 vCPUs (AMD EPYC).", "PBEsol Fermi sheets at 295 K, for the sum over their triangles, in our DFT code (16 atoms): 92 s on 16 vCPUs (Intel Xeon).", "LAK Fermi sheets at 295 K, for the sum over their triangles, in our DFT code (16 atoms): 56 s on 16 vCPUs (AMD EPYC).", "HSE06 Fermi sheets at 295 K, for the sum over their triangles, in our DFT code (16 atoms): 394 s on 16 vCPUs (Intel Xeon).", "r²SCAN with spin–orbit coupling Fermi sheets at 295 K, for the sum over their triangles, in our DFT code (16 atoms): 166 s on 16 vCPUs (AMD EPYC)."]}